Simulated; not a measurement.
{"formula": "Ta3Au4", "space_group": "I4/mmm", "property": "optical response and colour of a metal", "method": {"name": "r²SCAN", "program": "dft", "known_error": "In our tests on 21 metals, its reflectance near 633 nm missed the measured one by 4 percentage points in the median, but by 19 to 28 in copper, TiN and AuAl₂, and in an earlier test by 38 in VN."}, "notes": ["The spectrum is that of independent particles, without local fields or spin–orbit coupling. The free electrons' damping isn't calculated, but taken as 0.1 eV. The transitions between bands are smeared by 0.1 eV, and their lifetimes, which would smooth peaks and dips, are left out.", "A reflectance is a flat surface's at normal incidence, and the colour is that of its mirror reflection in daylight. They and ε are means over polarisations. The film is free-standing and has that mean ε, and the sunlight is AM1.5G. The sphere is far smaller than the wavelength, and a value for a range is a mean over photon energy.", "r²SCAN puts the filled d bands of Au too high, so any transitions from them begin too low, in a true metal by some tenths of an eV.", "The lowest plasmon is taken as the first energy at which ε₁ rises through zero with an ε₂ under 2, or under 5 if that zero is sharp. The strongest peak of energy loss can lie far higher. Over 8 eV ε₁ often grazes zero, so the plasmon can be many eV wide, and another zero could have counted. Its energy hasn't been tested against measurement."], "caution": "The crystal's structure or ground state is in some doubt; see the notes after the results.", "values": {"unscreened_plasma_energy_of_free_electrons_eV": 3.36, "least_unscreened_plasma_energy_over_polarisations_eV": 1.84, "polarisation_of_plasmon_and_onset": "across c", "lowest_plasmon_eV": 12.85, "interband_onset_eV": null, "reflectance_percent": {"450 nm": 47, "550 nm": 48, "633 nm": 51, "650 nm": 51}, "permittivity_at_633_nm": {"ε1": 5.0, "ε2": 20}, "interband_ε2": {"0.5 eV": 52, "0.75 eV": 39, "1 eV": 34, "1.25 eV": 33, "1.5 eV": 25, "2 eV": 20, "3 eV": 15, "5 eV": 16}, "colour_CIELAB": {"L*": 75, "a*": 2, "b*": 2, "C*": 3}, "sunlight_absorbed_by_an_opaque_piece_percent": 46, "daylight_through_a_10_nm_film_percent": 25, "width_of_hyperbolic_range_eV": 0.0, "absorption_of_a_small_sphere_in_water_um2_per_um3": {"400 to 700 nm": 12, "700 to 1350 nm": 4.9}, "mean_interband_ε2_from_800_to_2500_nm": 36}, "structure": {"cell": {"a": 3.434, "c": 20.693}, "sites": [["Ta", "2a", 0, 0, 0], ["Ta", "4e", 0, 0, 0.2857], ["Au", "4e", 0, 0, 0.1408], ["Au", "4e", 0, 0, 0.4292]], "relaxed_in": "r²SCAN", "starting_structure": "a calculated one from the Alexandria database"}, "ground_state": {"method": "r²SCAN", "program": "dft", "energy_above_hull_meV_per_atom": 65, "magnetic_order": "none", "kind_of_order_is_decided_in_this_method": false}, "notes_on_the_results": {"notes": ["The free electrons' plasma energy is 3.36 eV (3.9 across c and 1.8 along c). The plasmon is given for light polarised across c, where the crystal conducts best. That polarisation's ε₁ first rises through zero at 0.97 eV, but with an ε₂ of 31 that is too damped to count as a plasmon. The lowest zero that is sharp, or has little loss, is the plasmon at 12.85 eV.", "Up to 8 eV, the mean ε₂ of the transitions between bands has a local peak of 17 at 4.9 eV. For light polarised across c, the ε₂ of the transitions between bands is already over 1 at 0.3 eV, the lowest energy that is looked at, so no onset is given. A clear window, in which it stays under 1 just above the plasmon, is looked for only where the plasmon lies under 5 eV.", "The absorption of a small sphere of it in water has no strong, clear peak between 0.5 and 5 eV, but rises to 32 μm² per μm³ by 5 eV. The sphere's plasmon needs ε₁ near −3.5 and a small ε₂.", "From 0.3 eV, the lowest energy that is looked at, to 0.97 eV, ε₁ is negative for one polarisation and positive for another, and that is the widest of several such stretches. But to count as hyperbolic it has to be larger in size than ε₂ in both, and no such range is 0.05 eV wide. Within that stretch it comes nearest at 0.33 eV, where ε is −78 + 93i across c and 29 + 34i along c.", "The remaining notes are on the crystal's structure and ground state.", "The magnetic order is undecided, since the lowest states are too close to rank with confidence."]}, "run_times": {"this_property": ["r²SCAN single point with independent-particle optics (7 atoms, 675 k-points, 112 bands, k·p interpolation between the k-points): 86 s on 4 vCPUs (Intel Xeon)."]}}